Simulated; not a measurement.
{"material": "Mo(110) on YSi(010) (CrB structure)", "family": "metal films on silicides and a germanide", "design": {"metal": "Mo(110)", "substrate": "YSi(010)"}, "interface": "Mo(110) on YSi(010) (CrB structure)", "metal_structure": "bcc", "model": "A clean film on a clean face, at 0 K. It is strained to a common cell with at least six of its atoms to a layer, and never to a smaller one or a multiple of that, even where the two lattices match, so it usually meets the face at many different sites. The work of adhesion is the work to part them, or twice the metal's surface energy if that is less. The contact angle follows from it by the Young–Dupré equation.", "method": "r²SCAN+rVV10 with PAW at 450 eV, in the DFT code. The learned potential PET-MAD searched for the face's reconstruction and the film's placing, and DFT relaxed the lowest that it found, with the ceramic's lower half held and the film's outer layers rigid. There is no dipole correction. Each material's crystal and surface energy, and an insulator's band edges, were calculated once beforehand, and aren't among this design's timed runs.", "check_against_measurements": {"summary": "No measurement of wetting was found for these crystals, so the values are unchecked. On insulating oxides and halides, the same method's changes were 0.73 J/m² off, against 0.84 for predicting none.", "properties": {}}, "work_of_adhesion_J_per_m2": 2.68, "work_to_part_J_per_m2": 2.68, "work_to_part_before_sides_relax_J_per_m2": 3.15, "work_to_part_by_PET_MAD_J_per_m2": 2.23, "given_back_as_sides_relax_J_per_m2": {"film": 0.27, "ceramic": 0.2}, "contact_angle_degrees": 102, "metal_surface_energy_J_per_m2": 3.37, "ceramic_surface_energy_mean_of_both_faces_J_per_m2": 1.23, "first_layer_above_highest_ceramic_atom_angstrom": 1.82, "first_layer_to_nearest_ceramic_atom": {"Mo–Y": {"least_angstrom": 2.72, "mean_angstrom": 3.03, "film_atoms": 14, "film_atoms_near_the_least": 9, "near_means_within_angstrom": 0.35}, "Mo–Si": {"least_angstrom": 2.51, "mean_angstrom": 3.16, "film_atoms": 14, "film_atoms_near_the_least": 4, "near_means_within_angstrom": 0.35}}, "in_the_top_angstrom_of_a_cell_of_the_bare_face": "1 Y and 1 Si", "area_angstrom2": 98.3, "film_principal_strains": [0.0245, -0.019], "angle_as_laid_between_film_shortest_in_plane_bond_and_face_shortest_repeat_degrees": 6.4, "k_mesh": [3, 2, 1], "crystals": ["YSi is indexed in Cmcm, with a = 4.275 Å, b = 10.536 Å, c = 3.833 Å, as DFT relaxed it. It started from the Materials Project's entry mp-9972, which PET-MAD relaxed first."], "structure_relaxed_by_PET_MAD": {"cell_angstrom": [[-4.275, 7.666, 0.0], [-8.55, -7.666, 0.0], [0.0, 0.0, 28.381]], "elements": ["Y", "Y", "Y", "Y", "Y", "Y", "Si", "Si", "Si", "Si", "Si", "Si", "Si", "Si", "Si", "Si", "Si", "Si", "Y", "Y", "Y", "Y", "Y", "Y", "Y", "Y", "Y", "Y", "Y", "Y", "Si", "Si", "Si", "Si", "Si", "Si", "Si", "Si", "Si", "Si", "Si", "Si", "Y", "Y", "Y", "Y", "Y", "Y", "Mo", "Mo", "Mo", "Mo", "Mo", "Mo", "Mo", "Mo", "Mo", "Mo", "Mo", "Mo", "Mo", "Mo", "Mo", "Mo", "Mo", "Mo", "Mo", "Mo", "Mo", "Mo", "Mo", "Mo", "Mo", "Mo", "Mo", "Mo", "Mo", "Mo", "Mo", "Mo", "Mo", "Mo", "Mo", "Mo", "Mo", "Mo", "Mo", "Mo", "Mo", "Mo", "Mo", "Mo", "Mo", "Mo", "Mo", "Mo", "Mo", "Mo", "Mo", "Mo", "Mo", "Mo", "Mo", "Mo"], "positions_angstrom": [[-4.275, -0.958, 5.5], [-8.55, -0.958, 5.5], [-8.55, -4.792, 5.5], [-4.275, 2.875, 5.5], [-8.55, 2.875, 5.5], [-4.275, 6.708, 5.5], [-6.413, -2.875, 6.094], [-10.688, -2.875, 6.094], [-2.138, 0.958, 6.094], [-6.413, 0.958, 6.094], [-10.688, 0.958, 6.094], [-6.413, 4.791, 6.094], [-6.413, -0.958, 7.699], [-10.688, -0.958, 7.699], [-2.138, 2.875, 7.699], [-6.413, 2.875, 7.699], [-6.413, -4.791, 7.699], [-2.138, -0.958, 7.699], [-4.275, -2.875, 8.384], [-8.55, -2.875, 8.384], [-8.55, -6.708, 8.384], [-4.275, 0.958, 8.384], [-8.55, 0.958, 8.384], [-4.275, 4.791, 8.384], [-6.352, -0.954, 10.755], [-10.691, -0.964, 10.695], [-2.137, 2.892, 10.68], [-6.416, 2.87, 10.707], [-6.419, -4.818, 10.679], [-2.203, -0.971, 10.756], [-4.289, -2.969, 11.376], [-8.536, -2.847, 11.381], [-8.57, -6.744, 11.383], [-4.268, 1.044, 11.378], [-8.556, 0.912, 11.416], [-4.278, 4.828, 11.416], [-4.272, -0.964, 14.173], [-8.53, -0.937, 13.069], [-8.554, -4.794, 12.891], [-4.262, 2.926, 12.955], [-8.576, 2.815, 12.954], [-4.307, 6.677, 13.07], [-6.374, -2.947, 13.633], [-10.657, -2.908, 13.63], [-2.184, 1.024, 13.637], [-6.389, 1.014, 13.683], [-10.732, 0.983, 13.627], [-6.445, 4.727, 13.681], [-1.787, -0.726, 16.211], [-3.869, 3.162, 15.981], [-4.147, 0.479, 16.228], [-4.459, -2.401, 16.222], [-6.314, 4.18, 16.421], [-6.571, 1.553, 16.422], [-6.824, -1.206, 16.213], [-7.223, -4.068, 16.247], [-9.009, 2.579, 15.984], [-9.248, -0.164, 16.089], [-9.566, -2.814, 16.307], [-1.382, 2.142, 16.259], [-11.872, 0.883, 16.298], [-3.638, 5.9, 16.076], [-0.33, 0.125, 18.397], [-2.498, 3.997, 18.381], [-2.768, 1.269, 18.387], [-3.092, -1.479, 18.429], [-4.879, 5.062, 18.388], [-5.178, 2.32, 18.468], [-5.514, -0.454, 18.428], [-5.837, -3.202, 18.385], [-7.702, 3.416, 18.468], [-8.002, 0.673, 18.391], [-8.273, -2.058, 18.397], [-8.577, -4.799, 18.441], [-10.385, 1.74, 18.377], [-10.717, -0.964, 18.405], [-1.712, -0.692, 20.658], [-3.849, 3.141, 20.658], [-4.154, 0.403, 20.658], [-4.46, -2.335, 20.658], [-6.292, 4.236, 20.658], [-6.597, 1.498, 20.658], [-6.903, -1.24, 20.658], [-7.208, -3.978, 20.658], [-9.04, 2.593, 20.658], [-9.346, -0.145, 20.658], [-9.651, -2.883, 20.658], [-1.406, 2.046, 20.658], [-11.788, 0.95, 20.658], [-3.544, 5.879, 20.658], [-0.337, 0.129, 22.881], [-2.475, 3.962, 22.881], [-2.78, 1.224, 22.881], [-3.086, -1.514, 22.881], [-4.918, 5.057, 22.881], [-5.223, 2.319, 22.881], [-5.528, -0.418, 22.881], [-5.834, -3.156, 22.881], [-7.666, 3.415, 22.881], [-7.971, 0.677, 22.881], [-8.277, -2.061, 22.881], [-8.582, -4.799, 22.881], [-10.414, 1.772, 22.881], [-10.72, -0.966, 22.881]]}, "structure_relaxed_by_DFT": {"cell_angstrom": [[-4.275, 7.666, 0.0], [-8.55, -7.666, 0.0], [0.0, 0.0, 28.381]], "elements": ["Y", "Y", "Y", "Y", "Y", "Y", "Si", "Si", "Si", "Si", "Si", "Si", "Si", "Si", "Si", "Si", "Si", "Si", "Y", "Y", "Y", "Y", "Y", "Y", "Y", "Y", "Y", "Y", "Y", "Y", "Si", "Si", "Si", "Si", "Si", "Si", "Si", "Si", "Si", "Si", "Si", "Si", "Y", "Y", "Y", "Y", "Y", "Y", "Mo", "Mo", "Mo", "Mo", "Mo", "Mo", "Mo", "Mo", "Mo", "Mo", "Mo", "Mo", "Mo", "Mo", "Mo", "Mo", "Mo", "Mo", "Mo", "Mo", "Mo", "Mo", "Mo", "Mo", "Mo", "Mo", "Mo", "Mo", "Mo", "Mo", "Mo", "Mo", "Mo", "Mo", "Mo", "Mo", "Mo", "Mo", "Mo", "Mo", "Mo", "Mo", "Mo", "Mo", "Mo", "Mo", "Mo", "Mo", "Mo", "Mo", "Mo", "Mo", "Mo", "Mo", "Mo", "Mo"], "positions_angstrom": [[-4.275, -0.958, 5.5], [-8.55, -0.958, 5.5], [-8.55, -4.792, 5.5], [-4.275, 2.875, 5.5], [-8.55, 2.875, 5.5], [-4.275, 6.708, 5.5], [-6.413, -2.875, 6.094], [-10.688, -2.875, 6.094], [-2.138, 0.958, 6.094], [-6.413, 0.958, 6.094], [-10.688, 0.958, 6.094], [-6.413, 4.791, 6.094], [-6.413, -0.958, 7.699], [-10.688, -0.958, 7.699], [-2.138, 2.875, 7.699], [-6.413, 2.875, 7.699], [-6.413, -4.791, 7.699], [-2.138, -0.958, 7.699], [-4.275, -2.875, 8.384], [-8.55, -2.875, 8.384], [-8.55, -6.708, 8.384], [-4.275, 0.958, 8.384], [-8.55, 0.958, 8.384], [-4.275, 4.791, 8.384], [-6.423, -0.928, 10.705], [-10.693, -0.954, 10.65], [-2.086, 2.851, 10.693], [-6.418, 2.876, 10.704], [-6.467, -4.759, 10.687], [-2.141, -0.981, 10.713], [-4.293, -2.859, 11.383], [-8.567, -2.783, 11.36], [-8.544, -6.785, 11.353], [-4.267, 0.946, 11.382], [-8.582, 1.003, 11.387], [-4.256, 4.754, 11.364], [-4.264, -0.962, 13.145], [-8.593, -0.882, 13.023], [-8.57, -4.774, 14.221], [-4.237, 2.845, 12.971], [-8.602, 2.909, 12.99], [-4.251, 6.645, 12.993], [-6.462, -2.85, 13.536], [-10.7, -2.916, 13.503], [-2.096, 0.949, 13.547], [-6.438, 0.984, 13.579], [-10.717, 1.012, 13.504], [-6.384, 4.759, 13.579], [-1.764, -0.654, 16.135], [-3.934, 3.164, 15.811], [-4.156, 0.442, 15.963], [-4.471, -2.246, 15.937], [-6.304, 4.279, 16.26], [-6.601, 1.576, 16.253], [-6.876, -1.181, 16.121], [-7.155, -4.003, 16.148], [-8.962, 2.674, 15.803], [-9.263, -0.108, 15.916], [-9.538, -2.791, 16.091], [-1.473, 2.182, 16.153], [-11.918, 0.961, 16.09], [-3.64, 5.957, 15.895], [-0.339, 0.183, 18.246], [-2.507, 4.054, 18.227], [-2.82, 1.294, 18.256], [-3.112, -1.439, 18.252], [-4.902, 5.104, 18.258], [-5.205, 2.357, 18.275], [-5.529, -0.384, 18.249], [-5.817, -3.117, 18.252], [-7.708, 3.49, 18.273], [-8.007, 0.739, 18.256], [-8.298, -2.006, 18.242], [-8.592, -4.745, 18.297], [-10.402, 1.79, 18.228], [-10.731, -0.913, 18.216], [-1.724, -0.637, 20.476], [-3.861, 3.196, 20.476], [-4.166, 0.458, 20.476], [-4.472, -2.28, 20.476], [-6.304, 4.291, 20.476], [-6.609, 1.553, 20.476], [-6.915, -1.184, 20.476], [-7.22, -3.922, 20.476], [-9.052, 2.649, 20.476], [-9.358, -0.089, 20.476], [-9.663, -2.827, 20.476], [-1.418, 2.101, 20.476], [-11.8, 1.006, 20.476], [-3.556, 5.934, 20.476], [-0.35, 0.184, 22.699], [-2.487, 4.018, 22.699], [-2.792, 1.28, 22.699], [-3.098, -1.458, 22.699], [-4.93, 5.113, 22.699], [-5.235, 2.375, 22.699], [-5.541, -0.363, 22.699], [-5.846, -3.101, 22.699], [-7.678, 3.47, 22.699], [-7.984, 0.732, 22.699], [-8.289, -2.006, 22.699], [-8.594, -4.744, 22.699], [-10.426, 1.827, 22.699], [-10.732, -0.911, 22.699]]}, "notes_on_the_results": {"warnings": ["The ceramic's top, from which the height is taken, is at its highest Si, and 0.65 Å above the bare face's. Of the atoms in its outer 1 Å, 2 of 6 Si have risen by 0.17 to 1.24 Å. The rest have kept their heights within 0.1 Å.", "The ceramic itself would cleave for less than the work of adhesion, at 2.47 J/m²."]}, "run_times": ["search of a film's placings with PET-MAD (104 atoms): 75 s on 16 vCPUs (AMD EPYC).", "r²SCAN+rVV10 relaxation of a slab, 5 runs (48 to 104 atoms): 27 to 1,217 s each on 16 vCPUs (AMD EPYC, Intel Xeon)."]}